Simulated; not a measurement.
{"formula": "MgZrRh2", "space_group": "P4/mmm", "property": "orbital make-up of the electronic states", "method": {"name": "r²SCAN, with Löwdin's projections of the states", "program": "our DFT code", "known_error": "In our tests on 61 crystals, our DFT code and VASP agreed within 0.05 eV on a centre and 1 point on a share nine times in ten, but another choice of orbitals often changes a share by 10 to 60% of itself, and typically moves a centre by 0.1 eV, or by 0.3 for an early metal's d and 0.7 for a metal's p."}, "notes": ["Our DFT code projects the states on free atoms' orbitals, made orthogonal by Löwdin's method, and our own script averages over energy, so counts and shares are approximate.", "A shell's centre is the mean energy of the middle 80% of its filled states, over all its element's atoms, and its marks are the means around their 10% and 90% points. Its count includes its share of the bonds, so a formally empty shell has one too.", "Energies are from the Fermi level, and states are counted down to −12 eV, or −17 for Zr 4d. A shell may have gaps between its marks, so its centre is a mean and needn't be a level. Weight in a distant band can pull a mark far out, and the centre too.", "Densities of states are of both spins, and are converged to about 5%, except beside narrow peaks and in dips. Those at the Fermi level are averaged over about 0.1 eV, so beside a steep edge they take in its tail.", "The rest of the states lies in shells that aren't named, such as most elements' outer s, or in no orbital, as between the atoms. Most metals' empty p shells aren't projected on, so their neighbours' counts and shares take in part of that weight."], "values": {"filled_shells": {"Zr 4d": {"electrons_per_atom": 2.9, "centre_eV": -3.17, "lower_mark_eV": -4.6, "upper_mark_eV": -1.0}, "Rh 4d": {"electrons_per_atom": 8.5, "centre_eV": -2.83, "lower_mark_eV": -4.3, "upper_mark_eV": -1.5}}, "states_at_the_fermi_level_per_eV_per_atom": 0.3, "mean_states_per_eV_per_atom_in_ranges_from_the_fermi_level": {"−1.5 to 0 eV": 0.41, "−0.3 to 0 eV": 0.26, "0 to 0.3 eV": 0.28, "0 to 1.5 eV": 0.67}, "shares_at_the_fermi_level_percent": {"Rh 4d": 50, "Zr 4d": 22, "the rest": 28}, "states_at_the_fermi_level_per_eV_per_atom_of_its_element": {"Zr 4d": 0.26, "Rh 4d": 0.3}}, "structure": {"cell": {"a": 3.239, "c": 6.224}, "sites": [["Mg", "1a", 0, 0, 0], ["Zr", "1b", 0, 0, 0.5], ["Rh", "2h", 0.5, 0.5, 0.2514]], "relaxed_in": "r²SCAN", "starting_structure": "a calculated one from the Open Quantum Materials Database"}, "ground_state": {"method": "r²SCAN", "program": "our DFT code", "energy_above_hull_meV_per_atom": 29, "magnetic_order": "none"}, "notes_on_the_results": {"notes": ["Within 1.5 eV of the Fermi level the density of states, per eV and atom and averaged over about 0.1 eV, is highest (1.10) at +1.30 eV. Within 1.5 eV of the Fermi level it is lowest (0.23) at −0.10 eV.", "The remaining notes are on the crystal's structure and ground state.", "The crystal lies 29 meV per atom above another structure of this formula, one from the Materials Project in space group Fm-3m."]}, "run_times": {"this_property": ["Our DFT code, r²SCAN single point with density of states (4 atoms, 726 k-points, 4,400-point k-mesh for the density of states): 27 s on 4 vCPUs (Intel Xeon)."]}}